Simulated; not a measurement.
{"formula": "KLaGeS4", "space_group": "P2_1", "property": "dielectric response", "method": {"name": "r²SCAN perturbation theory for the field, and r²SCAN+rVV10 finite displacements for the vibrations, at 0 K", "program": "dft", "known_error": "In our tests against measurements, in r²SCAN, electronic permittivities of main-group and closed-shell compounds were typically 4% too high (65 crystals), and static ones under 20 were 4% off (85, mostly measured at room temperature)."}, "notes": ["The indices and the reflectance, at normal incidence, hold well below the gap and above the vibrations, and the polarisability is by Clausius and Mossotti's relation. A single permittivity is a mean over directions, and the single index and the reflectance follow from the mean electronic permittivity. The principal indices are listed lowest first, and the birefringence is their spread.", "Tensors have x along a and y in the plane of a and b, and a Born tensor is that of the atom at its site's listed position, with a row for each direction of the field. An element's sites are numbered in the structure's order.", "The listed frequencies are harmonic, at Γ and transverse, with each degenerate set given once. Stability away from Γ wasn't calculated.", "The static permittivity is for a cell that keeps its shape, so it leaves out any part from a piezoelectric strain.", "The remaining notes are on the crystal's structure and ground state.", "The gap in r²SCAN+rVV10 is typically 20 to 30% too narrow, by our tests."], "structure": {"cell": {"a": 6.664, "b": 6.704, "c": 8.609, "beta": 107.6}, "sites": [["K", "2a", 0.2311, 0, 0.4347], ["La", "2a", 0.2674, 0.0132, 0.9451], ["Ge", "2a", 0.2837, 0.4869, 0.1884], ["S", "2a", 0.0865, 0.4844, 0.3496], ["S", "2a", 0.0912, 0.4485, 0.9292], ["S", "2a", 0.481, 0.7438, 0.7661], ["S", "2a", 0.4853, 0.7549, 0.2217]], "relaxed_in": "r²SCAN+rVV10", "starting_structure": "a calculated one from the Materials Project"}, "values": {"static_permittivity": 10.4, "electronic_permittivity": 4.54, "ionic_permittivity": 5.82, "refractive_index": 2.13, "principal_refractive_indices": [1.96, 2.191, 2.232], "birefringence": 0.272, "reflectance_below_the_gap": 0.131, "electronic_polarisability_Å3_per_formula_unit": 23.7, "static_permittivity_tensor": [[11.3, 0, 0.03], [0, 13.2, 0], [0.03, 0, 6.58]], "electronic_permittivity_tensor": [[4.98, 0, -0.06], [0, 4.8, 0], [-0.06, 0, 3.85]], "born_charges_e": [{"site": "K", "mean": 1.35, "tensor": [[1.16, 0, -0.01], [-0.01, 1.17, 0.01], [-0.09, -0.02, 1.71]]}, {"site": "La", "mean": 3.58, "tensor": [[4.61, -0.01, -0.12], [0.01, 3.77, -0.04], [0.14, 0.15, 2.35]]}, {"site": "Ge", "mean": 2.32, "tensor": [[2.91, 0.05, -0.02], [0.02, 2.42, 0.28], [-0.34, 0.02, 1.63]]}, {"site": "S1", "mean": -1.76, "tensor": [[-2.43, 0.07, 0.07], [0.08, -1.08, 0.03], [0.3, 0.08, -1.78]]}, {"site": "S2", "mean": -1.88, "tensor": [[-2.31, 0.3, -0.17], [0.29, -1.88, -0.27], [-0.17, -0.15, -1.45]]}, {"site": "S3", "mean": -1.78, "tensor": [[-1.95, 0.09, 0.06], [-0.04, -2.15, 0.22], [0.05, 0.09, -1.25]]}, {"site": "S4", "mean": -1.81, "tensor": [[-1.98, 0.04, 0.19], [-0.07, -2.25, 0.3], [0.1, 0.18, -1.21]]}], "infrared_active_frequencies_cm-1": [70, 72, 73, 74, 79, 82, 82, 88, 104, 105, 110, 115, 126, 127, 132, 140, 143, 146, 151, 170, 176, 187, 191, 199, 205, 223, 227, 241, 243, 258, 268, 371, 376, 383, 385, 394, 399, 419, 420], "permittivity_that_each_adds": [0.15, 1.24, 0.02, 0.05, 0.07, 0.08, 0.5, 0.01, 0.01, 0.0, 0.01, 0.01, 0.18, 0.0, 0.49, 0.84, 0.03, 0.0, 0.2, 0.03, 0.06, 0.07, 0.48, 0.04, 0.01, 0.09, 0.58, 0.0, 0.11, 0.0, 0.08, 0.0, 0.02, 0.15, 0.01, 0.01, 0.06, 0.14, 0.0], "other_optical_frequencies_cm-1": [], "highest_polar_longitudinal_frequency_cm-1": 441}, "ground_state": {"method": "r²SCAN+rVV10", "program": "dft", "energy_above_hull_meV_per_atom": 0, "magnetic_order": "none"}, "notes_on_the_results": {"notes": ["Of the 5.82 that the ions add to the mean permittivity, 1.24 comes from the vibration at 72 cm⁻¹ (kinetic energy 38% S, 31% K, 17% La and 14% Ge), 0.84 from that at 140 cm⁻¹ (45% La, 33% S and 21% Ge) and 0.58 from that at 227 cm⁻¹ (79% S and 19% Ge). The lowest vibration that adds 0.1 or more is at 70 cm⁻¹ (43% K, 32% La and 18% S), and adds 0.15. The polar vibrations' mean frequency, weighted by what each adds and taken over inverse squares, is 106 cm⁻¹.", "The lowest optical vibration's kinetic energy is 43% K, 32% La and 18% S, and the highest one's 64% S and 35% Ge."]}, "run_times": {"this_property": ["r²SCAN+rVV10 finite-difference Γ-point phonons with their ground state (14 atoms, 48 k-points): 2.7 min on 16 vCPUs (AMD EPYC).", "r²SCAN DFPT permittivity and Born charges with their ground state (14 atoms, 48 k-points, further k-points of its own for the field's response): 25 s on 16 vCPUs (AMD EPYC).", "Together these used 50 vCPU-minutes."]}}